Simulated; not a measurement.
{"formula": "Y3BiO7", "space_group": "P-1", "property": "vacancy", "of": {"defect": "Bi vacancy", "site": ["Bi", "1b", 0, 0, 0.5], "charge": 0}, "method": {"name": "r²SCAN supercell, relaxed in a fixed cell", "program": "dft", "known_error": "In 25 pure metals the vacancy's energy was 0.3 eV from the measured one on average and up to 1.1 eV off, and five vacancies other than O's in compounds with a gap were 0.2 to 1.1 eV too low; no alloy or metallic compound was checked, and of magnetic compounds only two oxides, whose O vacancies were 0.3 and 0.9 eV too high."}, "notes": ["It is in a supercell of 88 atoms that repeats every 10.1 Å.", "In the compound the chemical potential of Bi is at most its element's, and wherever it is lower, the vacancy costs less by as much.", "Only the neutral defect was calculated, though in a crystal with a gap a charged one may cost less.", "An element's sites are numbered in the order in which the structure lists them.", "The values leave out spin–orbit coupling.", "The remaining notes are on the crystal's structure and ground state.", "The gap in r²SCAN is typically 20 to 30% too narrow, by our tests."], "caution": "Some of these results are doubtful; see the notes after them.", "structure": {"cell": {"a": 6.497, "b": 6.488, "c": 7.643, "alpha": 73.1, "beta": 89.69, "gamma": 81.3}, "sites": [["Y", "2i", 0.2651, 0.4768, 0.3869], ["Y", "2i", 0.271, 0.4629, 0.8827], ["Y", "2i", 0.462, 0.9944, 0.2516], ["Bi", "1a", 0, 0, 0], ["Bi", "1b", 0, 0, 0.5], ["O", "2i", 0.0672, 0.6517, 0.6206], ["O", "2i", 0.0741, 0.6708, 0.0366], ["O", "2i", 0.1209, 0.9013, 0.2754], ["O", "2i", 0.2964, 0.0712, 0.5145], ["O", "2i", 0.2996, 0.0759, 0.9517], ["O", "2i", 0.4436, 0.3515, 0.1671], ["O", "2i", 0.4545, 0.3624, 0.6555]], "relaxed_in": "r²SCAN", "starting_structure": "a guess, made by putting other elements into another crystal's structure, and relaxing or resizing it with learned potentials"}, "values": {"formation_energy_with_its_atom_put_in_its_element_eV": 8.03, "the_same_with_no_atom_moved_eV": 11.15, "element_as": "rhombohedral Bi (space group R-3m)", "change_of_net_moment_muB": 1.0}, "ground_state": {"method": "r²SCAN", "program": "dft", "energy_above_hull_meV_per_atom": 0, "magnetic_order": "none"}, "notes_on_the_results": {"notes": ["Of the sites that DFT relaxed, the cheapest is Bi2.", "Relaxing moves the nearest atoms: 6 O by between 1.43 Å inwards and 0.59 Å outwards. That counts only the distance from the site, and the whole move is up to 2.08 Å. The distances that shorten by 0.4 Å or more, to under 3.6 Å, are 1 O–Y from 2.62 to 2.19 Å, 2 O–O from 3.24 to 1.35 Å, 1 O–Y from 4.36 to 3.47 Å, 2 O–Y from 4.15 to 3.55 Å, 1 Bi–O from 4.15 to 3.22 Å, 1 O–O from 3.15 to 2.24 Å and 4 more, which may include new bonds.", "The crystal's gap in r²SCAN is 2.09 eV, and the vacancy leaves 1.0 empty states in it, about 0.9 eV above the valence band. Its filled levels lie up to about 0.1 eV above the valence band.", "Many real oxides, nitrides and halides trap a hole on one or two anions beside a cation's vacancy, and a functional without exact exchange tends to spread it. So such a vacancy's empty levels may lie much deeper in the gap, and nothing here shows that it is a shallow acceptor.", "A learned potential (PET-OMat) gave DFT its first guesses. It also pushed the atoms around this vacancy to look for other minima, and the lowest that it reached in that way led DFT to a higher form. 14 further starting structures for DFT had a new bond between two of the vacancy's anions, or one anion moved into the empty site. One of the second kind gave the lowest form. Also relaxed: Bi2 from a pushed guess, 0.04 eV higher (its largest move is O's 2.18 Å and its shortest new contact is O–O at 1.32 Å); Bi1 from a starting structure with an anion in the empty site, 0.10 eV higher (its largest move is O's 1.94 Å, its shortest new contact is O–O at 1.44 Å and its highest filled level lies about 0.5 eV above the valence band); Bi1 from a pushed guess, 0.16 eV higher (its largest move is O's 1.74 Å, its shortest new contact is O–O at 1.42 Å and its highest filled level lies about 0.4 eV above the valence band); Bi2 from a starting structure with bonded anions, 0.21 eV higher; Bi1 from a starting structure with bonded anions, 0.37 eV higher; Bi2 from a starting structure with an anion in the empty site, 0.39 eV higher; Bi2 from a starting structure with bonded anions, 0.49 eV higher; Bi2 from a starting structure with bonded anions, 0.55 eV higher; Bi1 from a starting structure with an anion in the empty site, 0.80 eV higher; Bi1 from a starting structure with bonded anions, 0.87 eV higher; Bi1 from a starting structure with an anion in the empty site, 1.00 eV higher; Bi2 from the undistorted crystal, 1.93 eV higher; and 1 more.", "The remaining notes are on the crystal's structure and ground state.", "Learned potentials relaxed some other structures of this formula and put them higher, and DFT didn't calculate them, so one may still be lower."]}, "run_times": {"this_property": ["The learned potential PET-OMat, relaxations of a supercell with a vacancy (87 atoms, 2 defect positions): 97 s on 16 vCPUs (Intel Xeon).", "r²SCAN relaxation in a fixed cell, 37 runs (8 k-points): from 50 s (87 atoms, 8 steps) to 5.6 min (87 atoms, spin-polarised, 21 steps) on 16 vCPUs (AMD EPYC), summing to 75 min.", "r²SCAN single point, 42 runs: from 10 s (22 atoms, 72 k-points) to 1.9 min (87 atoms, 8 k-points, spin-polarised) on 16 vCPUs (AMD EPYC), summing to 43 min.", "r²SCAN single point (22 atoms, 32 k-points): 20 s on 4 vCPUs (AMD EPYC).", "Together these used 32 vCPU-hours.", "Its runs, timed or not, include those on the perfect crystal, but not any shared ones behind its element's energy."]}}